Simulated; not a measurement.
{"formula": "Sc6CoZn5", "space_group": "Cmmm", "property": "magnetic ground state among collinear orders", "method": {"name": "r²SCAN", "program": "dft", "known_error": "On metals of V to Ni other than oxides and halides in our tests, it told rightly whether a magnet has a net moment or is an antiferromagnet in 82 of 96, made strong magnets' net moments 14% too large on average, and gave moments to 13 of 22 that have no magnetic order. Its competing phases and elements may have used any of our builds. Put on one zero, their energies agreed within 0.13 meV per atom in nine of ten, but about one magnetic run in fifty ended in another state."}, "notes": ["The moments are spins alone, and a site's is that within a sphere whose radius is about 0.4 of its atom's shortest bond.", "A label such as Sc1 counts that element's sites, in the structure's order.", "r²SCAN puts the magnetic metals Cr, Fe and Co too low in energy beside many of their compounds, so one that has been made can seem unstable, most of all where that element is among its competing phases.", "Plain r²SCAN's moments in the antiferromagnetic metals that we tested were about right where the measured ones are large, but 1 to 2 μB too high where those are about 2 μB or less. Plain r²SCAN also gives moments, small or large, to many metals that have no magnetic order."], "caution": "Some of these results are doubtful; see the notes after them.", "structure": {"cell": {"a": 4.656, "b": 13.963, "c": 6.652}, "sites": [["Sc", "4k", 0, 0, 0.2401], ["Sc", "8n", 0, 0.3376, 0.244], ["Co", "2b", 0.5, 0, 0], ["Zn", "2c", 0.5, 0, 0.5], ["Zn", "4i", 0, 0.1679, 0], ["Zn", "4j", 0, 0.168, 0.5]], "relaxed_in": "r²SCAN", "starting_structure": "a calculated one from the Alexandria database"}, "values": {"magnetic_order": "antiferromagnetic", "kind_of_order_is_decided_in_this_method": true, "net_moment_μB_per_formula_unit": 0.0, "site_moments_μB": {"Sc1": [0.13, -0.13], "Sc2": [0.09, -0.09], "Co": [1.49, -1.49]}, "list_of_orders": [{"order": "the ground state's order (spins opposed in none of the Co–Co pairs at 4.67 Å, all at 6.62 Å and none at 7.38 Å)", "energy_meV_per_magnetic_atom": -7.8}, {"order": "parallel spins on Co", "energy_meV_per_magnetic_atom": 0}, {"order": "spins opposed in none of the Co–Co pairs at 4.67 Å, all at 6.62 Å and all at 7.38 Å", "energy_meV_per_magnetic_atom": 6.6}, {"order": "spins opposed in half of the Co–Co pairs at 4.67 Å, all at 6.62 Å and 1/4 at 7.38 Å", "energy_meV_per_magnetic_atom": 18.4}, {"order": "spins opposed in all of the Co–Co pairs at 4.67 Å, all at 6.62 Å and half at 7.38 Å", "energy_meV_per_magnetic_atom": 28}]}, "ground_state": {"method": "r²SCAN", "program": "dft", "energy_above_hull_meV_per_atom": 7}, "notes_on_the_results": {"notes": ["By their coarse meshes of k-points, the list's energies can be several meV off.", "Spins are parallel out to 4.66 Å, and opposed in all of the Co–Co pairs at 6.65 Å and in none at 7.36 Å. The spins form alternating (001) layers, 6.7 Å apart.", "This is the lowest state found from eight collinear starts. The list's distances and energies, per Co, are from rougher runs with fewer k-points, on the structure relaxed from parallel spins. With the two compared states relaxed and with the full k-points, this state lies 12.9 meV per Co below the state whose large Co spins are parallel. The list leaves out further states, from +29 up."]}}